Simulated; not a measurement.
{"what": "The passage of one He atom from the gas through monolayer h-BN with a triangular 16-atom hole (ten B and six N) whose 12 rim atoms are replaced by O.", "series": ["Gases through monolayer h-BN with a triangular 16-atom hole (ten B and six N) whose 12 rim atoms are replaced by O (the gas changes)", "He through openings in monolayer h-BN (the opening changes)"], "method": "Plane-wave PAW DFT in VASP 6.6.1, with Gaussian smearing of 0.01 eV, and a correction of the energy for the cell's dipole. Structures, and every value that names no other method, are from r²SCAN+rVV10 on Γ alone, at its own lattice constant. Structures, paths and vibrations are on quicker settings (450 eV, coarser grids and softer datasets), and the values under energies are single points at 500 eV. At each minimum and top the next lower total moment was tried too. So was the next higher, if the free guest and the empty sheet have that much, if moments were opposed, or if the gap for turning a spin was under 1.2 eV. Where a low-lying state had two or more unpaired electrons on separate atoms, one start with those opposed was tried as well. The values of HSE06+D3(BJ), rev-vdW-DF2, RPBE+D3(0) are single points at those structures, from r²SCAN+rVV10's lowest spin state and any of another total within 0.4 eV, and not their own minima or saddles. HSE06's coarse exchange grid moves a helium atom's energy with its place, so each of its values counts from the lone atom at that same place. D3 is added by the library dftd3, with no three-body term. The periodic cell is neutral, with one guest, and the sheet free-standing, with no substrate or field. Spin is collinear, with no spin–orbit coupling. Energies are static, with no zero-point or thermal terms, except where they say so.", "search": "The learned potential PET-MAD-S 1.6 proposed the structures. It relaxed the gas from 36 random places and turns within the sheet, each at a fixed height and within 4.0 Å of the defect's middle, and from ten above it. From 1 of the lowest of those in which the gas and the sheet stayed whole, it pulled the gas out to both sides, which gave 1 whole way through. r²SCAN+rVV10 followed the lowest from end to end, by our own optimiser: each image was relaxed across the path, with a spring to its proposed place, and the saddles of any highest humps were then converged with no spring. A saddle's order was tested only in the gas's own vibrations. Minima were relaxed in r²SCAN+rVV10 with every atom free and the cell fixed. No way was tried on which the gas comes out in pieces or changes atoms with the sheet, and reactions weren't searched for, so a lower route or minimum may exist.", "lab_check": "This kind missed four of its five marks against measurements, in r²SCAN+rVV10, one of them only for want of two rates. The barriers out of bilayer silica's cage for Ar, Kr and Xe are 1% under, 11% over and 22% over those that we infer from release temperatures on Ru (Zhong et al., Adv. Funct. Mater. 29, 1806583), so their rise from Ar to Xe is 57% too steep. Ten wells on graphene are 19% deeper in all than values scaled from graphite's, and neon's twice as deep. Three wells' heights are within 4%. Of twelve measured limits on rates through perfect sheets, ten are met, and for two we have no rate. We found no measured barrier for a known vacancy, boundary or hole, so those are unchecked.", "known_errors": "The search can miss a lower path or minimum. Eight random cases were searched again, harder and from another seed: seven gave the same within 2 meV, and one a top 16% higher. In cells 1.8 times as large, three cases on graphene and h-BN had tops and wells within 7%. The other functionals are at the main one's lattice constant, so part of their spread is strain. In graphene and h-BN, RPBE gains about 0.8 eV for each Å by which the sheet's bonds lengthen in all, which can be most of a low barrier, and rev-vdW-DF2 a third of that. On the chalcogenides that turns the relaxations' noise into up to 0.01 eV, or all of helium's well. ", "definitions": "Energies count from the free, relaxed gas and the empty sheet, unless they say otherwise. The path runs from above the sheet to below it. A height is that of the gas's centre of mass over the sheet's middle plane, as that lies about the opening. A well is a minimum in which the gas is whole, and none of its atoms lies within 1.2 times their covalent radii's sum of one of the sheet's. A minimum that fails that test counts as bonded, but for a noble gas's. The energy that is simply called the well's is that of the lowest before the path's first hump, or where the faces are alike or, as here, a flat sheet buckles by under 0.3 Å, of any deeper one after its last, whose mirror image would come first. One within the opening is any between the first and last humps, and can lie outside the sheet. The contacts are the shortest, and the tightest for the atoms' covalent radii, and needn't be whole shells. An element's widening is the mean move, away from the gas and within the sheet's plane, of its atom that is nearest to the gas and any up to 0.3 Å further.", "empty_sheet": {"cell": "B54O12N46", "lattice_constant_A": 2.498, "faces_are_alike": false, "widest_straight_channel_radius_to_the_nuclei_A": 3.88, "buckling_A": 0.17, "cell_moment_muB": 0, "gap_between_the_cells_levels_at_Γ_eV": {"r²SCAN+rVV10": 5.56, "HSE06+D3(BJ)": 6.05}, "about": "This is the lowest form that was found from starts near the plain cut. One whose atoms have hopped to other sites could be lower.", "largest_move_as_the_opening_relaxed_A": 0.14}, "free_gas": {"moment_muB": 0}, "outcome": "In r²SCAN+rVV10 the path's images show no hump of over 0.02 eV, so no saddle was climbed.", "well": {"height_A": 0.59, "from_the_axis_A": 0.15, "closest_contacts_A": ["He to O 3.79", "He to O 3.82", "He to O 3.92", "He to O 4.00", "He to O 4.01", "He to O 4.07"], "bader_charge_e": 0.0, "largest_move_of_a_sheet_atom_A": 0.04, "cell_moment_muB": 0, "gap_between_the_cells_levels_at_Γ_eV": {"r²SCAN+rVV10": 5.56, "HSE06+D3(BJ)": 6.05}}, "path": {"about": "In r²SCAN+rVV10 on the quicker settings, with the smearing's entropy. Here energies count from the first image, in which the gas is already near the sheet, at about +0.00 eV from the free gas. The images include the saddles that were climbed. The others are only roughly relaxed, on springs, and can lie a few per cent over those. Of two humps that mirror each other only one was climbed.", "images_height_A": [3.02, 2.47, 1.92, 1.37, 0.82, 0.27, -0.28, -0.83, -1.38, -1.93, -2.48, -3.03], "images_eV": [0.0, 0.0, 0.0, 0.0, 0.0, 0.0, 0.0, 0.0, 0.0, 0.0, 0.0, 0.0]}, "structures": {"about": "Cartesian positions in Å, from r²SCAN+rVV10, of the guest and then of 30 of the sheet's atoms about its way.", "cell": [[19.986, 0.0, 0.0], [-9.993, 17.309, 0.0], [0.0, 0.0, 14.0]], "empty": ["B -2.45 4.35 -0.03", "O -1.22 3.69 -0.04", "N -2.48 5.79 0.01", "B 2.54 -4.30 -0.05", "N 3.77 -5.04 -0.01", "O 2.58 -2.90 -0.06", "O 3.81 -0.78 -0.06", "B 0.00 4.35 -0.02", "O 1.22 3.69 -0.04", "N 0.00 5.79 0.02", "B 3.76 -2.17 -0.04", "N 5.01 -2.89 0.01", "B 4.99 -0.05 -0.04", "N 6.25 -0.75 0.00", "O 5.03 1.33 -0.06", "B 2.45 4.35 -0.03", "O 3.66 3.69 -0.05", "N 2.48 5.79 0.00", "N -6.25 -0.75 0.02", "N -3.77 -5.04 0.01", "N -5.01 -2.89 0.03", "B -4.99 -0.05 -0.02", "O -3.81 -0.78 -0.04", "O -5.03 1.33 -0.04", "B -2.54 -4.30 -0.03", "O -1.36 -5.02 -0.05", "B -3.76 -2.17 -0.02", "O -2.58 -2.90 -0.04", "O -3.66 3.69 -0.05", "O 1.36 -5.02 -0.07"], "well": ["He -0.10 -0.11 0.54", "B -2.45 4.35 -0.04", "O -1.22 3.69 -0.06", "N -2.48 5.79 0.01", "B 2.54 -4.30 -0.04", "N 3.77 -5.04 0.01", "O 2.58 -2.90 -0.06", "O 3.81 -0.78 -0.05", "B 0.00 4.35 -0.03", "O 1.22 3.69 -0.06", "N 0.00 5.79 0.03", "B 3.76 -2.17 -0.03", "N 5.01 -2.89 0.03", "B 4.99 -0.05 -0.04", "N 6.25 -0.75 0.01", "O 5.03 1.33 -0.06", "B 2.45 4.35 -0.04", "O 3.66 3.69 -0.07", "N 2.48 5.79 0.01", "N -6.25 -0.75 0.00", "N -3.77 -5.04 0.00", "N -5.01 -2.89 0.02", "B -4.99 -0.05 -0.05", "O -3.81 -0.78 -0.07", "O -5.03 1.33 -0.08", "B -2.54 -4.30 -0.05", "O -1.37 -5.02 -0.08", "B -3.76 -2.17 -0.04", "O -2.58 -2.90 -0.07", "O -3.66 3.69 -0.07", "O 1.36 -5.02 -0.07"]}, "run_times": ["r²SCAN+rVV10 relaxations of the perfect sheet's unit in VASP, at eight lattice constants (2 atoms): 412 s on 8 vCPUs (AMD EPYC).", "starting structures, relaxed by the learned potential PET-MAD-S 1.6, 2 runs (112 atoms): 98 to 314 s each on 4 vCPUs (AMD EPYC).", "r²SCAN+rVV10 relaxation in VASP, with any trials of other spin states, 6 runs (112 to 113 atoms): 874 to 11,978 s each on 16 vCPUs (AMD EPYC, Intel Xeon).", "a search for resting places and paths, by the learned potential PET-MAD-S 1.6 (113 atoms): 179 s on 8 vCPUs (Intel Xeon).", "r²SCAN+rVV10 relaxation of one image across its path, in VASP, 12 runs (113 atoms): 319 to 563 s each on 16 vCPUs (AMD EPYC, Intel Xeon).", "single points in VASP, with any trials of other spin states, by r²SCAN+rVV10, rev-vdW-DF2, RPBE+D3(0), 2 runs (112 to 113 atoms): 1,114 to 1,453 s each on 16 vCPUs (AMD EPYC).", "single points in VASP, with any trials of other spin states, by r²SCAN+rVV10, HSE06+D3(BJ), 2 runs (112 to 113 atoms): 1,352 to 1,574 s each on 32 vCPUs (Intel Xeon).", "single points in VASP, with any trials of other spin states, by r²SCAN+rVV10, HSE06+D3(BJ), 2 runs (1 atoms): 208 to 221 s each on 8 vCPUs (AMD EPYC).", "single points in VASP, with any trials of other spin states, by r²SCAN+rVV10, rev-vdW-DF2, RPBE+D3(0) (1 atoms): 318 s on 8 vCPUs (AMD EPYC).", "single points in VASP, with any trials of other spin states, by r²SCAN+rVV10 (1 atoms): 49 s on 8 vCPUs (AMD EPYC)."]}